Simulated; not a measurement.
{"formula": "NaYbP2S6", "space_group": "P-1", "property": "relaxed structure and ground state", "method": {"name": "r²SCANh", "program": "dft", "in_general": "The crystal is relaxed with density functional theory in a plane-wave PAW code, using r²SCANh, a hybrid of r²SCAN with a tenth of exact exchange, with spin. DFT starts from a learned potential's guess (PET-MAD or PET-OMat) where that lies near the starting structure, and from the starting structure too where the guess goes far. A few collinear magnetic orders are tried wherever a moment survives, and the relaxation keeps the starting symmetry unless such an order lowers it. All this is at 0 K, for perfectly ordered crystals, without zero-point energy, spin–orbit coupling, a Hubbard U or long-range dispersion forces. Here r²SCAN relaxes each crystal first and searches its magnetic orders. r²SCANh then relaxes it again on a coarser k-mesh, and its energy is corrected to the usual mesh by the change that r²SCAN shows between the two. That leaves an error of about 2 meV per atom in an insulator, and up to 20 in a metal. Where both functionals give a crystal no moments and a gap of over 0.15 eV, and r²SCAN shows that the coarser mesh displaces its structure, that is corrected in the same way."}, "notes": ["Yb's 4f electrons are in the valence. Functionals often place such levels poorly, and we haven't tested r²SCANh on them."], "caution": "Some of these results are doubtful; see the notes after them.", "values": {"volume_Å3_per_atom": 22.36, "density_g_per_cm3": 3.34, "formation_energy_eV_per_atom": -1.017, "band_gap_eV": 0.6, "least_direct_gap_eV": 0.66, "magnetic_order": "ferromagnetic", "net_spin_moment_μB_per_formula_unit": 1.0, "largest_atomic_spin_moment_μB": 0.89}, "structure": {"cell": {"a": 6.913, "b": 7.082, "c": 9.155, "alpha": 86.96, "beta": 88.13, "gamma": 88.12}, "sites": [["Na", "2i", 0.0329, 0.1055, 0.2181], ["Yb", "2i", 0.4752, 0.6191, 0.2484], ["P", "2i", 0.1495, 0.5377, 0.5266], ["P", "2i", 0.4344, 0.8915, 0.9356], ["S", "2i", 0.154, 0.5322, 0.7467], ["S", "2i", 0.2074, 0.7965, 0.0603], ["S", "2i", 0.2, 0.7894, 0.4246], ["S", "2i", 0.3314, 0.3361, 0.4456], ["S", "2i", 0.3574, 0.3184, 0.0626], ["S", "2i", 0.3685, 0.0216, 0.743]], "relaxed_in": "r²SCANh", "starting_structure": "a measured one from the Crystallography Open Database", "before_relaxation": {"space_group": "P-1", "cell": {"a": 6.824, "b": 7.037, "c": 9.107, "alpha": 87.17, "beta": 87.62, "gamma": 88.3}, "sites": [["Na", "2i", 0.0317, 0.1023, 0.2323], ["Yb", "2i", 0.4727, 0.6186, 0.2441], ["P", "2i", 0.15, 0.536, 0.5269], ["P", "2i", 0.4341, 0.8913, 0.9355], ["S", "2i", 0.153, 0.5268, 0.7489], ["S", "2i", 0.2023, 0.7959, 0.059], ["S", "2i", 0.2029, 0.7916, 0.4293], ["S", "2i", 0.3329, 0.3335, 0.4425], ["S", "2i", 0.3536, 0.3193, 0.0595], ["S", "2i", 0.3762, 0.0191, 0.7402]]}}, "measured": ["Measured at an unlisted temperature: a = 6.824 Å, b = 7.037 Å, c = 9.107 Å, α = 87.17°, β = 87.62° and γ = 88.30° (Goh et al., Journal of Solid State Chemistry 160, 195, 2001; COD 1526108). The relaxed volume is 2.5% larger. In the measured cell, the relaxed fractional coordinates put every atom within 0.13 Å of its measured place."], "notes_on_the_results": {"notes": ["Relaxed NaYbP₂S₆: space group P-1, 20 atoms in the primitive cell, 22.36 Å³ per atom, 3.34 g/cm³", "Neighbours: Na has 7 S at 2.86 to 3.48 Å [1 more S at 3.70 Å]. Yb has 8 S at 2.74 to 3.18 Å. P1 and P2 have 3 S at 2.00 to 2.03 Å and 1 P at 2.22 to 2.23 Å. S1, S3 and S6 have 1 P at 2.00 to 2.01 Å, 1 Yb at 2.74 to 2.80 Å and 1 Na at 2.86 to 3.07 Å. S2 has 1 P at 2.02 Å, 1 Yb at 2.79 Å and 2 Na at 2.90 and 3.12 Å. S4 has 1 P at 2.03 Å, 2 Yb at 2.81 and 3.18 Å and 1 Na at 3.48 Å. S5 has 1 P at 2.03 Å, 2 Yb at 2.95 and 3.05 Å and 1 Na at 3.02 Å. The shortest Yb–P distance is 3.38 Å and Na–P 3.56 Å.", "DFT ends in this structure both from the starting structure and from a learned potential's guess. Those two relaxations were in r²SCAN, from whose result r²SCANh went on.", "Formation energy: −1.017 eV per atom, from bcc Na (space group Im-3m), fcc Yb (space group Fm-3m), black P (space group Cmce; measured enthalpies usually start from red P or else from white P, which lies higher) and orthorhombic S₈ (space group Fddd).", "Magnetism: undecided, since r²SCANh can't rank its best parallel and opposed orders. The results here are for the one that is ferromagnetic, with a net moment of 1.00 μB per formula unit (μ₀M = 0.052 T). The moments within atomic spheres, whose radii are about 0.4 of each atom's shortest bond and so grow with it, are Yb 0.89 μB. r²SCAN searched the magnetic orders from 17 collinear starts, and its best with opposed spins was then relaxed in r²SCANh, as were parallel spins. In r²SCANh it lies 0.5 meV per Yb below them, which is too little to rank them. r²SCAN ranked the orders without a gap, which changes the couplings, so an order that wasn't tried in r²SCANh may lie lower. In r²SCAN itself, the best order with opposed spins lies 1.2 meV per Yb above parallel spins.", "r²SCANh began from r²SCAN's result, and ran on a coarser k-mesh. r²SCAN makes this crystal a metal, unlike r²SCANh, so it can't correct the energy for that mesh, which may leave it off by a few meV per atom.", "r²SCAN had relaxed the crystal to 22.60 Å³ per atom.", "The first relaxation, in r²SCAN, ended with no gap, so r²SCANh was also started from the starting structure. That start ended within 4 meV per atom of the first, which is too near to rank them on these k-meshes. The first one's result is given.", "Band gap (r²SCANh): 0.60 eV, indirect, from the zone-boundary point k = (0.5, 0.5, 0) to the zone-boundary point k = (0, 0.5, 0.5). Both edges belong to the minority spin. The least direct gap within one spin is 0.66 eV, at a point near k = (−0.42, 0.31, 0.04). Here k is in the reciprocal axes of the conventional cell. On this structure r²SCAN has no gap."]}, "run_times": {"this_calculation": ["r²SCAN single point, 51 runs: from 11 s (20 atoms, 72 k-points, light settings) to 22 min (40 atoms, 36 k-points, spin-polarised, light settings) on 16 vCPUs, summing to 5.0 h.", "r²SCAN single point, 11 runs (spin-polarised): from 4.2 min (20 atoms, 200 k-points) to 42 min (40 atoms, 108 k-points) on 32 vCPUs, summing to 2.9 h.", "r²SCAN relaxation, 3 runs (20 atoms, spin-polarised): from 2.5 min (36 k-points, 5 steps) to 31 min (90 k-points, 9 steps) on 16 vCPUs, summing to 48 min.", "r²SCAN single point, with its SCF unconverged, 8 runs (spin-polarised): from 4.0 min (20 atoms, 200 k-points) to 24 min (40 atoms, 108 k-points) on 16 vCPUs, summing to 89 min.", "r²SCANh single point, 2 runs (20 atoms, spin-polarised): 20 min (18 k-points) and 22 min (16 k-points) on 16 vCPUs.", "r²SCANh single point, 2 runs (spin-polarised): 15 min (20 atoms, 32 k-points) and 41 min (40 atoms, 8 k-points) on 32 vCPUs (Intel Xeon).", "r²SCANh single point, with its SCF unconverged, 3 runs (40 atoms, spin-polarised): from 2.9 min to 6.2 min (both of those: 9 k-points) on 32 vCPUs (Intel Xeon), summing to 13 min.", "r²SCANh single point, with its SCF unconverged (20 atoms, 18 k-points, spin-polarised): 94 s on 16 vCPUs (AMD EPYC).", "r²SCANh relaxation, with its SCF unconverged (40 atoms, 8 k-points, spin-polarised): 4.4 min on 32 vCPUs (Intel Xeon).", "r²SCANh relaxation, with its SCF unconverged, 2 runs (20 atoms, spin-polarised): 3.0 min (18 k-points) and 3.1 min (16 k-points) on 16 vCPUs (Intel Xeon).", "r²SCANh relaxation (40 atoms, 8 k-points, spin-polarised, 6 steps): 3.1 h on 32 vCPUs (Intel Xeon).", "r²SCANh relaxation, 2 runs (20 atoms, spin-polarised): 1.7 h (16 k-points, 6 steps) and 2.4 h (18 k-points, 9 steps) on 16 vCPUs (Intel Xeon).", "r²SCAN single point with band energies, 3 runs (20 atoms, 200 k-points, spin-polarised): from 2.4 min (bands at 15 k-points) to 3.0 min (bands at 274 k-points) on 32 vCPUs (AMD EPYC), summing to 8.0 min.", "r²SCANh single point with band energies, 3 runs (20 atoms, 32 k-points, spin-polarised): from 17 min (bands at 4 k-points) to 23 min (bands at 14 k-points) on 32 vCPUs, summing to 57 min.", "r²SCANh single point with band energies, with its SCF unconverged (20 atoms, 32 k-points, bands at 15 k-points, spin-polarised): 92 s on 32 vCPUs (AMD EPYC).", "Together these used 462 vCPU-hours."]}}